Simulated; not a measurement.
{"formula": "NdIr2", "space_group": "Fd-3m", "property": "relaxed structure and ground state", "method": {"name": "BEEF-vdW", "program": "VASP 6.6.1", "in_general": "The crystal is relaxed with density functional theory in VASP, a plane-wave PAW code, using BEEF-vdW, a nonlocal van der Waals functional that was trained on molecules, solids and surfaces, with spin. DFT starts from a learned potential's guess (PET-MAD or PET-OMat) where that lies near the starting structure, and from the starting structure too where the guess goes far. A few collinear magnetic orders are tried wherever a moment survives, and the relaxation keeps the starting symmetry unless such an order lowers it. All this is at 0 K, for perfectly ordered crystals, without zero-point energy, spin–orbit coupling or a Hubbard U. VASP gives the energies, forces and stresses, and our own optimiser moves the atoms and the cell, with the stress corrected for the finite cutoff.", "caveats": ["Holding 4f in the core can leave false steps in formation energy against La and Lu, which keep it in the valence. We haven't measured them in BEEF-vdW. A frozen 4f shell overstates the lanthanides' contraction. In our r²SCAN tests against measured cells, insulators' volumes were typically 2% too large with Pr or Nd and 1 to 2% too small with Dy to Tm, against 0.5% too large with Y, La or Lu.", "Our PAW files hold the 4f electrons of Nd in the core, as those of a trivalent ion, so its 4f moments and levels are left out unless a method treats that shell by name."]}, "notes": ["Nd is calculated as trivalent, with its 4f electrons held in the core, so their moment and levels are left out.", "Holding 4f in the core can leave false steps in formation energy against La and Lu, which keep it in the valence. We haven't measured them in BEEF-vdW. A frozen 4f shell overstates the lanthanides' contraction. In our r²SCAN tests against measured cells, insulators' volumes were typically 2% too large with Pr or Nd and 1 to 2% too small with Dy to Tm, against 0.5% too large with Y, La or Lu."], "structure": {"origin_choice": 2, "cell": {"a": 7.718}, "sites": [["Nd", "8a", 0.125, 0.125, 0.125], ["Ir", "16d", 0.5, 0.5, 0.5]], "relaxed_in": "BEEF-vdW", "starting_structure": "a measured one from the Crystallography Open Database", "before_relaxation": {"space_group": "Fd-3m", "origin_choice": 2, "cell": {"a": 7.605}, "sites": [["Nd", "8a", 0.125, 0.125, 0.125], ["Ir", "16d", 0.5, 0.5, 0.5]]}}, "values": {"volume_Å3_per_atom": 19.16, "density_g_per_cm3": 15.27, "formation_energy_eV_per_atom": -0.715, "band_gap_eV": 0.0, "magnetic_order_without_4f_moments": "none"}, "measured": ["Measured at an unlisted temperature: a = 7.605 Å (Lawrence et al., Physical Review B 29, 568, 1984; COD 1538594). The relaxed volume is 4.5% larger."], "notes_on_the_results": {"notes": ["Relaxed NdIr₂: space group Fd-3m, 6 atoms in the primitive cell, 19.16 Å³ per atom, 15.27 g/cm³", "Neighbours: Nd has 12 Ir at 3.20 Å and 4 Nd at 3.34 Å. Ir has 6 Ir at 2.73 Å and 6 Nd at 3.20 Å [icosahedron].", "Formation energy: −0.715 eV per atom, from double hcp Nd (space group P6_3/mmc) and fcc Ir (space group Fm-3m).", "Magnetism: no moments. No lower state came from starting with parallel spins. Nd's 4f moment is left out, since its 4f electrons are held in the core.", "Band gap (BEEF-vdW): none, so it is a metal. The density of states at the Fermi level, averaged over about 0.1 eV, is 0.43 per eV per atom."]}, "run_times": {"this_calculation": ["VASP, BEEF-vdW single point, 4 runs (6 atoms): from 23 s (6×6×6 k-mesh, light settings) to 59 s (6×6×6 k-mesh, spin-polarised, light settings) on 16 vCPUs (AMD EPYC), summing to 2.8 min.", "The learned potential PET-OMat, finite-difference Hessian to precondition DFT's relaxation (6 atoms): 10 s on 4 vCPUs (AMD EPYC).", "VASP, BEEF-vdW relaxation (6 atoms, 6×6×6 k-mesh, 3 steps): 1.9 min on 16 vCPUs (AMD EPYC).", "VASP, BEEF-vdW single point with band energies (6 atoms, 7×7×7 k-mesh, bands at 45 k-points): 68 s on 16 vCPUs (AMD EPYC).", "Together these used 93 vCPU-minutes."]}}